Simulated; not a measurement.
{"formula": "ScCrTeO6", "space_group": "P-31c", "property": "electronic permittivity and Born charges", "method": {"name": "HSE06 perturbation theory, with the ions held, on the structure from r²SCAN+U (U = 1 eV on Cr), in its magnetic order and averaged over that order's domains", "program": "dft", "known_error": "In our tests of HSE06 on 15 magnetic insulators, beside four in which it gave no value or didn't finish, the electronic permittivity was typically 6% from the measured one, and no crystal's mean error was much over 10%, except in two compounds of Eu, whose values were 20 and 51% too high."}, "notes": ["The indices and the reflectance, at normal incidence, hold well below the gap and above the vibrations, and the polarisability is by Clausius and Mossotti's relation. A single permittivity is a mean over directions, and the single index and the reflectance follow from the mean electronic permittivity. The principal indices are listed lowest first, and the birefringence is their spread.", "Tensors have x along a and y in the plane of a and b, and a Born tensor is that of the atom at its site's listed position, with a row for each direction of the field.", "The structure's stability wasn't tested in HSE06.", "The values leave out spin–orbit coupling.", "The remaining notes are on the crystal's structure and ground state.", "In our tests on oxides, the gap in r²SCAN with a U missed measured ones by 0.5 eV on average, and was about as often too wide as too narrow.", "r²SCAN+U can choose the wrong magnetic order, or give one to a crystal that really has none."], "values": {"electronic_permittivity": 4.11, "refractive_index": 2.03, "principal_refractive_indices": [1.922, 2.078, 2.078], "birefringence": 0.156, "reflectance_below_the_gap": 0.115, "electronic_polarisability_Å3_per_formula_unit": 12.2, "electronic_permittivity_tensor": [[4.32, 0, 0], [0, 4.32, 0], [0, 0, 3.69]], "born_charges_e": [{"site": "Sc", "mean": 4.34, "tensor": [[4.12, -0.2, 0], [0.2, 4.12, 0], [0, 0, 4.78]]}, {"site": "Cr", "mean": 3.04, "tensor": [[3.49, 0, 0], [0, 3.49, 0], [0, 0, 2.13]]}, {"site": "Te", "mean": 5.26, "tensor": [[5.74, 0, 0], [0, 5.74, 0], [0, 0, 4.29]]}, {"site": "O", "mean": -2.11, "tensor": [[-2.3, -0.13, 0.43], [-0.05, -2.15, -0.66], [0.41, -0.79, -1.87]]}]}, "structure": {"cell": {"a": 5.056, "c": 9.101}, "sites": [["Sc", "2b", 0, 0, 0], ["Cr", "2c", "1/3", "2/3", 0.25], ["Te", "2d", "2/3", "1/3", 0.25], ["O", "12i", 0.0085, 0.3537, 0.6341]], "relaxed_in": "r²SCAN+U (U = 1 eV on Cr)", "starting_structure": "a calculated one from the Open Quantum Materials Database"}, "ground_state": {"method": "r²SCAN+U", "program": "dft", "energy_above_hull_meV_per_atom": 21, "magnetic_order": "antiferromagnetic"}, "run_times": {"this_property": ["HSE06 single point (36 atoms, 12 k-points, spin-polarised): 51 s on 16 vCPUs (AMD EPYC).", "HSE06 DFPT permittivity and Born charges with their ground state (36 atoms, 12 k-points, further k-points of its own for the field's response, spin-polarised): 7.2 min on 32 vCPUs (AMD EPYC).", "Together these used 4.1 vCPU-hours."]}}